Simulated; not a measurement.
{"formula": "Mg2Si", "space_group": "Fm-3m", "property": "surface energy and band edges", "of": {"face": "(1 1 0)", "termination": "Mg2Si, with Mg2Si at 2.24 Å beneath it as cut"}, "method": {"name": "r²SCAN on a slab, with HSE06 for the band edges that are marked so", "program": "dft", "known_error": "In our tests on ten faces, ionisation energies were on average 0.4 eV off in HSE06 and 0.8 in r²SCAN, and up to 1.1 and 1.7 too low (MgO), and seven faces' affinities 0.3 and 0.4 eV off on average, and up to 0.9 and 1.2; the surface energy is untested."}, "notes": ["The cut breaks 14.1 Mg–Mg (3.17 Å) and 14.1 Mg–Si (2.74 Å) bonds per nm², for the two new faces together.", "The Mg–Mg pairs were taken for bonds by their distances alone. Here those atoms are at most weakly bonded to each other, so those pairs are better read as contacts.", "The slab is bare and stoichiometric. A learned potential (PET-OMat) chose its cut and starting positions, from which r²SCAN relaxed it, with its middle held. A reconstruction may have been missed."], "caution": "The crystal's structure or ground state is in some doubt; see the notes after the results.", "values": {"surface_energy_J_per_m2": 0.9, "ionisation_energy_eV": 4.03, "electron_affinity_eV": 3.59, "ionisation_energy_hse06_eV": 4.12, "electron_affinity_hse06_eV": 3.56, "gap_at_face_eV": 0.44, "tensile_surface_stress_averaged_over_directions_N_per_m": 0.4, "outer_atoms_move_out_from_slab_middle_A": {"Mg": -0.1, "Si": 0.01}}, "structure": {"cell": {"a": 6.338}, "sites": [["Mg", "8c", 0.25, 0.25, 0.25], ["Si", "4a", 0, 0, 0]], "relaxed_in": "r²SCAN", "starting_structure": "a measured one from the Crystallography Open Database", "slab": {"atoms": 30, "thickness_A": 22.4, "surface_cell": {"a": 4.48, "b": 6.34, "gamma": 90.0}}}, "ground_state": {"method": "r²SCAN", "program": "dft", "energy_above_hull_meV_per_atom": 0, "magnetic_order": "none"}, "notes_on_the_results": {"notes": ["Another cut of this face gives 0.86 J/m².", "The remaining notes are on the crystal's structure and ground state.", "In r²SCAN, a gap as narrow as this crystal's is often half the real one, or less."]}, "run_times": {"this_property": ["The learned potential PET-OMat, first guess at the structure, which DFT may not use (3 atoms): 10 s on 4 vCPUs (Intel Xeon).", "The learned potential PET-OMat, screening and relaxations of candidate slabs, 3 runs (at most 128 atoms): from 29 s (1 face) to 94 s (8 faces) on 16 vCPUs (AMD EPYC), summing to 2.9 min.", "r²SCAN relaxation in a fixed cell (12 atoms, 25 k-points, cell with vacuum, 4 steps): 13 s on 4 vCPUs (AMD EPYC).", "r²SCAN relaxation in a fixed cell, 6 runs (cell with vacuum): from 5 s (18 atoms, 25 k-points, 2 steps) to 70 s (60 atoms, 10 k-points, 3 steps) on 16 vCPUs (AMD EPYC), summing to 3.2 min.", "r²SCAN relaxation in a fixed cell (42 atoms, 10 k-points, cell with vacuum, 3 steps): 7 s on one H100 GPU.", "r²SCAN single point, 10 runs: from 3 s (3 atoms, 525 k-points) to 7.9 min (42 atoms, 21 k-points, cell with vacuum) on 4 vCPUs, summing to 10 min.", "r²SCAN single point, 6 runs (cell with vacuum): from 8 s (30 atoms, 8 k-points) to 45 s (60 atoms, 21 k-points) on 16 vCPUs (AMD EPYC), summing to 2.0 min.", "r²SCAN single point with band energies, 4 runs (cell with vacuum): from 5 s (18 atoms, 49 k-points, bands at 16 k-points) to 87 s (60 atoms, 21 k-points, bands at 21 k-points) on 16 vCPUs (AMD EPYC), summing to 2.6 min.", "r²SCAN single point with band energies, 2 runs (3 atoms, bands at 1 k-point): 1 s (6×6×6 k-mesh) and 1 s (7×7×7 k-mesh) on 4 vCPUs (AMD EPYC).", "HSE06 single point with band energies (3 atoms, 6×6×6 k-mesh, bands at 1 k-point): 5 s on 16 vCPUs (Intel Xeon).", "HSE06 single point, 4 runs (cell with vacuum): from 59 s (12 atoms, 16 k-points) to 19 min (42 atoms, 8 k-points) on 16 vCPUs (AMD EPYC), summing to 33 min.", "Together these used 12 vCPU-hours and 7 s of an H100.", "These runs were for 4 cuts of its faces together."]}}